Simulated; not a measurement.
{"formula": "Li2CdSiO4", "space_group": "Pnma", "property": "electric field gradients and quadrupole couplings", "method": {"name": "r²SCAN", "program": "dft", "known_error": "In our tests on 74 crystals, 83 quadrupole couplings of various elements lay typically 10% from the measured ones, and within 25% four times in five, though small ones can be far off."}, "notes": ["The gradients are for atoms at rest. Vzz is the tensor's principal value of largest size. A coupling is the size of eQVzz/h, for the isotope's tabulated quadrupole moment Q (Stone, IAEA, INDC(NDS)-0833, 2021). A site's number counts its element's sites in the structure's order.", "The remaining notes are on the crystal's structure and ground state.", "The gap in r²SCAN is typically 20 to 30% too narrow, by our tests."], "caution": "Some of these results are doubtful; see the notes after them.", "values": {"sites": {"Li": {"Vzz_1e21_V_per_m2": 0.055, "asymmetry": 0.63, "Vzz_axis": "at 74° to its shortest bond (to O)", "isotope": "7Li", "quadrupole_coupling_size_MHz": 0.053, "highest_NQR_line_MHz": 0.028}, "Cd": {"Vzz_1e21_V_per_m2": -8.63, "asymmetry": 0.61}, "Si": {"Vzz_1e21_V_per_m2": 0.44, "asymmetry": 0.73}, "O1": {"Vzz_1e21_V_per_m2": 4.65, "asymmetry": 0.95, "isotope": "17O", "quadrupole_coupling_size_MHz": 2.88, "highest_NQR_line_MHz": 0.769}, "O2": {"Vzz_1e21_V_per_m2": 4.26, "asymmetry": 0.88, "isotope": "17O", "quadrupole_coupling_size_MHz": 2.64, "highest_NQR_line_MHz": 0.711}, "O3": {"Vzz_1e21_V_per_m2": 5.24, "asymmetry": 0.76, "isotope": "17O", "quadrupole_coupling_size_MHz": 3.24, "highest_NQR_line_MHz": 0.893}}}, "structure": {"cell": {"a": 10.64, "b": 6.498, "c": 5.102}, "sites": [["Li", "8d", 0.0881, 0.0001, 0.1718], ["Cd", "4c", 0.1607, 0.25, 0.6719], ["Si", "4c", 0.3423, 0.25, 0.1659], ["O", "4c", 0.1913, 0.25, 0.2403], ["O", "4c", 0.3553, 0.25, 0.8462], ["O", "8d", 0.0895, 0.5472, 0.7909]], "relaxed_in": "r²SCAN", "starting_structure": "a calculated one from the Materials Project"}, "ground_state": {"method": "r²SCAN", "program": "dft", "energy_above_hull_meV_per_atom": 0, "magnetic_order": "none"}, "notes_on_the_results": {"notes": ["Where the asymmetry is near 1, Vzz's sign and axis say little."]}, "run_times": {"this_property": ["r²SCAN single point with electric field gradients (32 atoms, 108 k-points): 7 s on 16 vCPUs (AMD EPYC)."]}}